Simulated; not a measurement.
{"formula": "Mg2Ni2Ge", "space_group": "Immm", "property": "band gap", "method": {"name": "HSE06, without phonons or spin–orbit coupling", "program": "dft", "known_error": "In our tests HSE06 closed several narrow gaps, of up to 0.3 eV, and an optical one of 0.75 eV. A zero can also be false where the real crystal has a lower symmetry."}, "values": {"band_gap_eV": 0.0}, "structure": {"cell": {"a": 3.848, "b": 4.989, "c": 7.867}, "sites": [["Mg", "4i", 0, 0, 0.3065], ["Ni", "4g", 0, 0.2569, 0], ["Ge", "2b", 0, 0.5, 0.5]], "relaxed_in": "r²SCAN", "starting_structure": "a calculated one from the Alexandria database"}, "ground_state": {"method": "r²SCAN", "program": "dft", "energy_above_hull_meV_per_atom": 57, "band_gap_eV": 0.0, "magnetic_order": "none"}, "run_times": {"this_property": ["HSE06 single point with band energies (5 atoms, 245 k-points, bands at 8 k-points): 15 s on 16 vCPUs (AMD EPYC)."]}}